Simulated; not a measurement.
{"formula": "GdPdBi", "space_group": "F-43m", "property": "effective masses", "method": {"name": "r²SCAN+rVV10 without spin–orbit coupling or phonons, as the bare bands' conductivity masses, averaged over each edge's carriers at 300 K", "program": "The DFT code and BoltzTraP2 26.3.1", "known_error": "We have no test on magnets, whose masses depend strongly on the functional."}, "notes": ["The distance to the next band is the least at one k-point, among the states within 0.1 eV of the edge.", "The masses are averaged over magnetic domains.", "Spin–orbit coupling splits a degenerate valence top, and in our tests on nine cubic crystals made the holes' density-of-states mass 1.8 times lighter.", "The moments are held in their order, which a real crystal may have lost at 300 K. Another order, even of nearly the same energy, can halve or double a heavy mass.", "The remaining notes are on the crystal's structure and ground state.", "The ground state's two gaps alone don't show whether spin–orbit coupling has inverted the bands.", "Without spin–orbit coupling, the gap in r²SCAN+rVV10 of a compound of Pb, Bi or Po can be far wider than the real one, as it is in PbTe and Bi₂Te₃.", "With spin–orbit coupling a gap in r²SCAN+rVV10 is usually too narrow, unless the bands are inverted, so it needn't be nearer the real one than the gap without.", "r²SCAN+rVV10 can choose the wrong magnetic order, or give one to a crystal that really has none."], "caution": "Some of these results are doubtful; see the notes after them.", "structure": {"cell": {"a": 6.694}, "sites": [["Gd", "4a", 0, 0, 0], ["Pd", "4c", 0.25, 0.25, 0.25], ["Bi", "4b", 0.5, 0.5, 0.5]], "relaxed_in": "r²SCAN+rVV10", "starting_structure": "a calculated one from the Materials Project"}, "values": {"electron_mass_mₑ": 0.51, "electron_density_of_states_mass_mₑ": 2.7, "effective_density_of_conduction_states_at_300_K_per_cm3": 1.1e+20, "distance_to_the_next_conduction_band_of_its_spin_eV": 0.56, "hole_mass_mₑ": 0.23, "hole_density_of_states_mass_mₑ": 0.56, "effective_density_of_valence_states_at_300_K_per_cm3": 1e+19, "distance_to_the_next_valence_band_of_its_spin_eV": 0.0}, "ground_state": {"method": "r²SCAN+rVV10", "program": "dft", "energy_above_hull_meV_per_atom": 0, "magnetic_order": "antiferromagnetic"}, "notes_on_the_results": {"notes": ["Spin–orbit coupling, which is left out, takes much of r²SCAN+rVV10's gap, so the real masses may be far from these, and even several times lighter.", "Two bands of one spin meet at the valence top.", "The magnetic cell is twice as large as the crystal's primitive cell. That folds the bands, so the next band can be the same one, brought from another wavevector."]}, "run_times": {"this_property": ["r²SCAN+rVV10 single point with band energies, 7 runs (6 atoms, 1,372 k-points, spin-polarised): from 16 s (bands at 1 k-point) to 37 s (bands at 320 k-points) on 16 vCPUs (AMD EPYC), summing to 3.1 min.", "BoltzTraP2, band interpolation and Boltzmann transport (6 atoms, 8 bands, 744 irreducible k-points): 33 s on 4 vCPUs (AMD EPYC).", "Together these used 52 vCPU-minutes."]}}